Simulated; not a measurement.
{"formula": "Ba3CdRe2O9", "space_group": "P-3m1", "property": "Bader charges", "method": {"name": "r²SCAN, with Bader's analysis of the density", "program": "our DFT code", "known_error": "In our tests on over 100 crystals, our DFT code's and VASP's mean charges of an element differed by 0.01 e in the median, and by about 0.3 e at most, in perchlorates, where our DFT code's match a calculation with all the electrons."}, "notes": ["A Bader charge is not an oxidation state: in a salt it's usually smaller, and in an alloy it also counts how the atoms share the space.", "Our own script averages the atoms' charges, and gives any maximum of the density on a bond between two like atoms of a non-metal or metalloid to those atoms.", "The values leave out spin–orbit coupling.", "The remaining notes are on the crystal's structure and ground state.", "The ground state's band edges weren't searched for again with spin–orbit coupling, so its gap with that may be too wide. The ground state's two gaps alone don't show whether spin–orbit coupling has inverted the bands.", "The magnetic orders were compared without spin–orbit coupling, which is strong on Re, and can change which is lowest.", "r²SCAN can choose the wrong magnetic order, or give one to a crystal that really has none."], "caution": "The crystal's structure or ground state is in some doubt; see the notes after the results.", "values": {"mean_charges_e": {"Ba": 1.6, "Cd": 1.37, "Re": 2.51, "O": -1.24}, "mean_basin_volumes_Å3": {"Ba": 21.8, "Cd": 12.7, "Re": 10.2, "O": 12.4}}, "structure": {"cell": {"a": 5.818, "c": 7.158}, "sites": [["Ba", "1a", 0, 0, 0], ["Ba", "2d", "1/3", "2/3", 0.3428], ["Cd", "1b", 0, 0, 0.5], ["Re", "2d", "1/3", "2/3", 0.8438], ["O", "3e", 0.5, 0, 0], ["O", "6i", 0.1783, 0.8217, 0.6881]], "relaxed_in": "r²SCAN", "starting_structure": "a calculated one from the Alexandria database"}, "ground_state": {"method": "r²SCAN", "program": "our DFT code", "energy_above_hull_meV_per_atom": 13, "magnetic_order": "antiferromagnetic"}, "notes_on_the_results": {"notes": ["The remaining notes are on the crystal's structure and ground state.", "In its magnetic order, a distortion strains the crystal by up to 1.5% and shifts atoms by up to 0.02 Å, which is averaged out in the structure that is given.", "Without a U, the gap in r²SCAN of a compound with moments on an open d shell can be several times too narrow."]}, "run_times": {"this_property": ["Our DFT code, r²SCAN single point with Bader charges (30 atoms, 144 k-points, spin-polarised): 32 s on 16 vCPUs (AMD EPYC)."]}}